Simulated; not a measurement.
{"title": "SiH₃(g) + Cl* → SiH₃Cl(g), at a surface Ge atom next to Si on Cl-covered Si(001)-2×1", "sort": "abstraction by a radical", "process": "epitaxy on Si from the vapour, or its doping, pretreatment or contamination", "equation": "SiH₃(g) + Cl* → SiH₃Cl(g)", "surface": "Cl-covered Si(001)-2×1: rows of dimers, eight to a cell. Each dangling bond bears Cl. The site is the two atoms of one dimer (Ge and Si), which each bear Cl. The step takes place at the first of those two atoms. In the equation, * marks a group on the surface.", "molecules": ["the silyl radical"], "series": [{"series": "abstraction by a radical, as the reaction changes (crystal: Si; face: (001)-2×1; cover of the other sites: Cl; at a surface Ge atom next to Si)", "what_changes": "the reaction", "here": "SiH₃(g) + Cl* → SiH₃Cl(g)"}, {"series": "abstraction by a radical, as the site's atoms change (reaction: SiH₃(g) + Cl* → SiH₃Cl(g); crystal: Si; face: (001)-2×1; cover of the other sites: Cl)", "what_changes": "the site's atoms", "here": "at a surface Ge atom next to Si"}], "method": {"slab": "The slab has 7 atomic layers, and was built at the bulk's r²SCAN+rVV10 lattice constants. Its lowest two layers are held, as is the underside's ending of H. The top's reconstruction and cover were chosen, and weren't tested against others. For this record DFT relaxed all but the 64 held atoms of the slab's 160 (GeSi₁₁₁H₃₂Cl₁₆), in a periodic cell of 15.37 by 15.37 Å at 90° (2.36 nm²) that is 30 Å high.", "dft": "Plane-wave PAW DFT in our DFT code, with a cutoff of 510 eV (around which the plane waves fade out), the single k-point (0.25, 0.25), Gaussian smearing of 0.02 eV and a dipole correction. Each gas is one molecule in a box, at the same cutoff. Structures were converged on r²SCAN+rVV10's own forces, to 0.03 eV/Å unless a doubt says otherwise, by our optimiser, in which a learned potential only chooses the next point. Each energy is then a single point with a search for lower electronic states, magnetic ones included. The values in HSE06-D3(BJ), rev-vdW-DF2 and RPBE are such single points on r²SCAN+rVV10's structures, and not those methods' own minima or saddles. RPBE has no dispersion term, so can put a state that dispersion binds, as it does a large adsorbed molecule, far too high.", "search": "Paths were searched with the potential PET-MAD (PET-MAD-S 1.6, learned from r²SCAN without spin), with D3(BJ) added. From 1 choice of reacting atoms it relaxed 112 poses with the bonds half made, tried to climb from 16 of them to saddles, and drove the bonds from 10 other starts, and found 18 paths, repeats included. 4 of the lowest paths were then tried in DFT. The record gives one that runs downhill from the gas if there is one, and otherwise the lowest, preferring those without side reactions. A lower path, or another reaction altogether, may exist. Any barrier between the gas and the path's start wasn't searched for in DFT.", "clusters": "A value “on a cluster” is the slab's in HSE06-D3(BJ), plus the named method's less HSE06-D3(BJ)'s on H12ClGeSi4, which is cut from each structure around the reacting atoms, with H on its 9 cut bonds. A gas is its own cluster. Those runs are our DFT code's, all-electron and scalar-relativistic, with the functionals in x2c-TZVPPall with added diffuse functions, and with no counterpoise correction. CCSD(T) is on restricted Hartree–Fock orbitals, with a frozen core and frozen natural orbitals, in x2c-TZVPPall, and MP2 adds the step to x2c-QZVPPall with diffuse functions, without extrapolating. Whatever the cluster leaves out, such as most of a molecule's binding by dispersion, stays the hybrid's. As a test of the cut, the change from r²SCAN+rVV10 to HSE06-D3(BJ) in the reaction energy differs by 0.01 eV between cluster and slab, or 1% of that value.", "zero_point_terms": "They are harmonic, from the vibrations of 9 atoms at and around the reacting bonds, with all the others held. Each is for r²SCAN+rVV10's own states, and needn't suit a method whose value is between others.", "warnings": "The optimiser's points go through the program's interface for dynamics, which can warn of a trajectory's energy whenever the search jumps to an unrelated structure. A real change of electronic state at a given structure shows against its single point, and is then listed as a doubt."}, "known_errors": ["This sort of step missed our check against measurements. Against 3 measured activation energies for an H atom to take hydrogen from silicon or diamond, with zero-point terms added and the lowest of our mechanisms for each, r²SCAN+rVV10 was off by 0.15 eV on average (131% of their mean size), and too low in each. Most of that error is diamond's, as silicon has almost no barrier.", "In 94 random steps of this kind, a second search with two to four times the tries found a path more than 0.1 eV lower, or one with no barrier, in 6, where barriers averaged 1.0 eV. Six slower ones hadn't ended, and neither search can find a mechanism that wasn't among its routes.", "On our structures, mostly of non-metals, VASP's single points repeated 133 of r²SCAN+rVV10's barriers to 0.008 eV on average (1% of their mean size), and 159 reaction energies to 0.012 eV (1%). A finer k-mesh moved such values by under 0.01 eV on average (under 1%), and by 0.17 eV at most.", "Energies are electronic ones, extrapolated to no smearing, with no zero-point, thermal or entropy terms and no spin–orbit coupling. They hold for this slab and coverage, and the slab's size wasn't varied for this case."], "reacting_bonds": {"site_and_mechanism": "the radical bonds to the Cl atom", "bonds_to_form": ["Si161–Cl159"], "bonds_to_break": ["Ge11–Cl159"]}, "outcome": "No barrier was found along this path. DFT followed it downhill to the reacted state. It starts 0.08 eV below the reactants apart, with the gas's nearest atom 4.0 Å from one of the surface's. The path's largest rise is from the path's end to the products apart.", "values": [{"quantity": "barrier from the path's start to its end", "definition": "No saddle was found, in r²SCAN+rVV10. The other methods didn't test that.", "eV": {"r²SCAN+rVV10": 0.0}}, {"quantity": "largest rise", "definition": "Each method's own largest rise from one state to a later one, between the reactants and the products, among the states that it calculated. In r²SCAN+rVV10 it's from the path's end to the products apart.", "eV": {"r²SCAN+rVV10": 0.25, "CCSD(T) on a cluster": 0.3, "HSE06-D3(BJ)": 0.34, "rev-vdW-DF2": 0.27, "RPBE": 0.0, "ωB97M-V on a cluster": 0.31}, "agreement": "The slab's 3 methods with dispersion span 0.09 eV, or 36% of r²SCAN+rVV10's value.", "zero_point_term_to_add_eV": {"r²SCAN+rVV10": -0.02}}, {"quantity": "reaction energy", "definition": "The energy of the products apart less that of the reactants apart. It's negative where the step releases energy. The surface after was relaxed from this path's end, and may not be in its lowest form.", "eV": {"r²SCAN+rVV10": -1.01, "CCSD(T) on a cluster": -1.07, "HSE06-D3(BJ)": -1.0, "rev-vdW-DF2": -1.03, "RPBE": -1.23, "ωB97M-V on a cluster": -1.14}, "agreement": "The slab's 3 methods with dispersion agree on the sign, and span 0.03 eV, or 3% of r²SCAN+rVV10's value. RPBE, without dispersion, has the same sign as r²SCAN+rVV10.", "zero_point_term_to_add_eV": {"r²SCAN+rVV10": 0.1}}, {"quantity": "reaction energy before anything leaves", "definition": "The energy of the path's end less that of the reactants apart.", "eV": {"r²SCAN+rVV10": -1.26, "CCSD(T) on a cluster": -1.38, "HSE06-D3(BJ)": -1.34, "rev-vdW-DF2": -1.3, "RPBE": -1.12, "ωB97M-V on a cluster": -1.46}, "agreement": "The slab's 3 methods with dispersion agree on the sign, and span 0.08 eV, or 6% of r²SCAN+rVV10's value. RPBE, without dispersion, has the same sign as r²SCAN+rVV10.", "zero_point_term_to_add_eV": {"r²SCAN+rVV10": 0.12}}, {"quantity": "desorption energy of what leaves", "definition": "The energy of the products apart less that of the path's end. It includes the surface's relaxation afterwards, and no barrier to it was searched for.", "eV": {"r²SCAN+rVV10": 0.25, "CCSD(T) on a cluster": 0.3, "HSE06-D3(BJ)": 0.34, "rev-vdW-DF2": 0.27, "RPBE": -0.11, "ωB97M-V on a cluster": 0.31}, "agreement": "The slab's 3 methods with dispersion agree on the sign, and span 0.09 eV, or 36% of r²SCAN+rVV10's value. RPBE, without dispersion, has the opposite sign to r²SCAN+rVV10.", "zero_point_term_to_add_eV": {"r²SCAN+rVV10": -0.02}}], "states": {"about": "All of these are r²SCAN+rVV10's, unless a key names another method. An atom's number is its place in the cell, and a bonded neighbour is any atom within about 1.3 times the sum of the covalent radii, which at a saddle can be a mere contact. Energies count from the surface before the step, with any arriving gas far away. Stiff vibrations are the harmonic ones above 1300 cm⁻¹, of the atoms around the reacting bonds alone. Bader's charges are left out where their basins were doubtful, and on a slab with covalent bonds between like atoms, where their signs can mislead. Löwdin's are on another scale, and are too positive by the electrons that their orbitals miss, as their mean shows. Atoms' moments are Hirshfeld's. A slab's gap and edges are those of the whole thin slab at its k-points, surface states and underside included, so they aren't the material's own. Those points omit Γ, so they can overstate even the slab's gap, and serve only to compare states. Where a molecule has no bound empty level, its LUMO is a state of its box. The dipole is the whole cell's, and is positive where its positive end is on top.", "in_order": [{"state": "the surface before the step", "is": "a minimum", "lengths_Å": {"Ge11–Cl159": 2.16}, "bonded_neighbours_Å": {"Ge11": "Cl159 2.16, Si23 2.40, Si27 2.40, Si12 2.46", "Cl159": "Ge11 2.16"}, "loewdin_charges_e": {"Ge11": 0.25, "Cl159": -0.22, "mean of all atoms": 0.04}, "gap_eV": {"r²SCAN+rVV10": 1.84, "HSE06-D3(BJ)": 2.31}, "band_edges_from_the_vacuum_eV": {"r²SCAN+rVV10": {"highest_filled": -6.41, "lowest_empty": -4.57}, "HSE06-D3(BJ)": {"highest_filled": -6.75, "lowest_empty": -4.44}}, "dipole_e_Å": -1.24}, {"state": "the arriving gas", "is": "a molecule of SiH₃", "stiff_vibrations_per_cm": [2203, 2240, 2241], "bonded_neighbours_Å": {"Si161": "H164 1.48, H162 1.48, H163 1.48"}, "loewdin_charges_e": {"Si161": 0.39, "mean of all atoms": 0.05}, "moments_muB": {"molecule": 1.0, "Si161": 0.86}, "homo_lumo_gap_eV": {"r²SCAN+rVV10": 2.72, "HSE06-D3(BJ)": 3.07}}, {"state": "the path's start", "is": "no minimum, but the point from which DFT's free relaxation began, as the potential's search placed it", "energy_eV": -0.08, "lengths_Å": {"Si161–Cl159": 3.95, "Ge11–Cl159": 2.17}}, {"state": "the path's end", "is": "a minimum", "energy_eV": -1.26, "lengths_Å": {"Si161–Cl159": 2.06, "Ge11–Cl159": 3.44}, "stiff_vibrations_per_cm": [2247, 2258, 2268], "bonded_neighbours_Å": {"Ge11": "Si27 2.39, Si23 2.39, Si12 2.45", "Cl159": "Si161 2.06", "Si161": "H163 1.48, H162 1.48, H164 1.48, Cl159 2.06"}, "loewdin_charges_e": {"Ge11": -0.01, "Cl159": -0.24, "Si161": 0.78, "mean of all atoms": 0.04}, "moments_muB": {"cell": 1.0, "Ge11": 0.51}, "gap_eV": {"r²SCAN+rVV10": 0.96, "HSE06-D3(BJ)": 1.32}, "dipole_e_Å": -0.96}, {"state": "the surface after the step", "is": "a minimum", "bonded_neighbours_Å": {"Ge11": "Si23 2.39, Si27 2.39, Si12 2.45"}, "loewdin_charges_e": {"Ge11": -0.01, "mean of all atoms": 0.04}, "moments_muB": {"cell": 1.0, "Ge11": 0.56}, "gap_eV": {"r²SCAN+rVV10": 1.02, "HSE06-D3(BJ)": 1.39}, "band_edges_from_the_vacuum_eV": {"r²SCAN+rVV10": {"highest_filled": -6.09, "lowest_empty": -5.07}, "HSE06-D3(BJ)": {"highest_filled": -6.34, "lowest_empty": -4.95}}, "dipole_e_Å": -1.14}, {"state": "the leaving gas", "is": "a molecule of SiH₃Cl", "lengths_Å": {"Si161–Cl159": 2.05}, "stiff_vibrations_per_cm": [2246, 2256, 2256], "bonded_neighbours_Å": {"Cl159": "Si161 2.05", "Si161": "H164 1.48, H163 1.48, H162 1.48, Cl159 2.05"}, "loewdin_charges_e": {"Cl159": -0.26, "Si161": 0.8, "mean of all atoms": 0.06}, "homo_lumo_gap_eV": {"r²SCAN+rVV10": 7.31, "HSE06-D3(BJ)": 7.88}}]}, "structures": {"about": "Positions in Å of the reacting groups and the atoms that hold them, with the vacuum along +z. The slab is periodic in its plane, so two bonded atoms may be printed a cell apart. The minima and saddles are r²SCAN+rVV10's.", "the path's start": "Ge11 8.42 7.69 15.01; Si12 10.88 7.69 14.99; Si23 7.77 5.73 13.77; Si27 7.77 9.64 13.77; Cl159 7.71 7.72 17.06; Si161 7.01 8.67 20.84; H162 8.21 9.37 21.36; H163 5.93 9.62 20.51; H164 6.55 7.63 21.79", "the path's end": "Ge11 8.39 7.69 15.03; Si12 10.84 7.69 15.00; Si23 7.77 5.75 13.76; Si27 7.77 9.62 13.76; Cl159 7.57 7.42 18.36; Si161 6.69 8.91 19.48; H162 7.75 9.82 19.97; H163 5.73 9.64 18.62; H164 5.99 8.26 20.61"}, "run_times": ["relaxations with the learned potential PET-MAD and D3(BJ) (160 atoms): 21 s on 8 vCPUs (Intel Xeon).", "search for the step's paths with the learned potential PET-MAD and D3(BJ) (164 atoms): 1,695 s on 16 vCPUs (AMD EPYC).", "r²SCAN+rVV10 relaxation in our DFT code, with the learned potential PET-MAD choosing the steps, 5 runs (159 to 164 atoms): 92 to 859 s each on 16 vCPUs (AMD EPYC).", "r²SCAN+rVV10 single point in our DFT code, with a search for lower electronic states, 7 runs (159 to 164 atoms): 133 to 488 s each on 16 vCPUs (AMD EPYC, Intel Xeon).", "r²SCAN+rVV10 relaxation of a molecule in our DFT code, with the learned potential PET-MAD choosing the steps, 2 runs (4 to 5 atoms): 13 to 36 s each on 8 vCPUs (AMD EPYC).", "r²SCAN+rVV10 single point of a molecule in our DFT code, with a search for lower electronic states, 2 runs (4 to 5 atoms): 18 to 21 s each on 8 vCPUs (AMD EPYC).", "r²SCAN+rVV10 search for saddles and their ends in our DFT code, with the learned potential PET-MAD choosing the steps (164 atoms): 8,649 s on 16 vCPUs (AMD EPYC).", "rev-vdW-DF2 single point of a molecule in our DFT code, with a search for lower electronic states, 2 runs (4 to 5 atoms): 13 s each on 8 vCPUs (AMD EPYC).", "RPBE single point of a molecule in our DFT code, with a search for lower electronic states, 2 runs (4 to 5 atoms): 7 to 8 s each on 8 vCPUs (AMD EPYC).", "HSE06-D3(BJ) single point of a molecule in our DFT code, with a search for lower electronic states, 2 runs (4 to 5 atoms): 10 to 11 s each on 8 vCPUs (AMD EPYC).", "rev-vdW-DF2 single point in our DFT code, with a search for lower electronic states (160 atoms): 99 s on 16 vCPUs (AMD EPYC).", "RPBE single point in our DFT code, with a search for lower electronic states (160 atoms): 99 s on 16 vCPUs (AMD EPYC).", "HSE06-D3(BJ) single point in our DFT code, with a search for lower electronic states (160 atoms): 27 s on one H200.", "rev-vdW-DF2 single points on 2 structures in our DFT code, with a search for lower electronic states (164 atoms): 472 s on 16 vCPUs (AMD EPYC).", "RPBE single points on 2 structures in our DFT code, with a search for lower electronic states (164 atoms): 231 s on 16 vCPUs (AMD EPYC).", "HSE06-D3(BJ) single points on 2 structures in our DFT code, with a search for lower electronic states (164 atoms): 46 s on one H200.", "r²SCAN+rVV10 force constants by finite differences in our DFT code, 3 runs (159 to 164 atoms): 751 to 3,503 s each on 16 vCPUs (AMD EPYC, Intel Xeon).", "r²SCAN+rVV10 force constants by finite differences in our DFT code, 2 runs (4 to 5 atoms): 60 to 109 s each on 8 vCPUs (AMD EPYC).", "single points of a molecule or a capped cluster in HSE06-D3(BJ), ωB97M-V, r²SCAN+rVV10, in a triple-zeta basis, in our DFT code, 5 runs (4 to 18 atoms): 4 to 32 s each on 8 vCPUs (AMD EPYC, Intel Xeon).", "CCSD(T) of a molecule or a capped cluster in a triple-zeta basis, with MP2 in a quadruple-zeta one, in our DFT code, 2 runs (14 to 18 atoms): 35 to 161 s each on 16 vCPUs (AMD EPYC).", "CCSD(T) of a molecule or a capped cluster in a triple-zeta basis, with MP2 in a quadruple-zeta one, in our DFT code, 3 runs (4 to 13 atoms): 4 to 211 s each on 8 vCPUs (AMD EPYC, Intel Xeon)."]}